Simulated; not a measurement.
{"title": "PH₂* + H* → PH* + H₂(g), at neighbouring atoms of two dimers in one row (Ge–PH₂ and Ge–H) on otherwise H-covered Ge(001)-2×1", "sort": "elimination from an adsorbed fragment", "process": "epitaxy on Ge from the vapour, or its doping, pretreatment or contamination", "equation": "PH₂* + H* → PH* + H₂(g)", "surface": "H-covered Ge(001)-2×1: rows of dimers, eight to a cell. Each dangling bond bears H, except at the reacting site. The site is neighbouring atoms of two dimers in one row (Ge and Ge), of which the first bears PH₂ and the second H. In the equation, * marks a group on the surface.", "series": [{"series": "elimination from an adsorbed fragment, as the reaction changes (crystal: Ge; face: (001)-2×1; cover of the other sites: H; site: neighbouring atoms of two dimers in one row)", "what_changes": "the reaction", "here": "PH₂* + H* → PH* + H₂(g), at neighbouring atoms of two dimers in one row (Ge–PH₂ and Ge–H)"}, {"series": "elimination from an adsorbed fragment, as the crystal changes (reaction: PH₂* + H* → PH* + H₂(g); face: (001)-2×1; cover of the other sites: H; site: neighbouring atoms of two dimers in one row)", "what_changes": "the crystal", "here": "Ge, at neighbouring atoms of two dimers in one row (Ge–PH₂ and Ge–H)"}, {"series": "elimination from an adsorbed fragment, as the site changes (reaction: PH₂* + H* → PH* + H₂(g); crystal: Ge; face: (001)-2×1; cover of the other sites: H)", "what_changes": "the site", "here": "at neighbouring atoms of two dimers in one row (Ge–PH₂ and Ge–H)"}], "method": {"slab": "The slab has 7 atomic layers, and was built at the bulk's r²SCAN+rVV10 lattice constants. Its lowest two layers are held, as is the underside's ending of H. The top's reconstruction and cover were chosen, and weren't tested against others. For this record DFT relaxed all but the 64 held atoms of the slab's 162 (Ge₁₁₂PH₄₉), in a periodic cell of 16.00 by 16.00 Å at 90° (2.56 nm²) that is 25 Å high.", "dft": "Plane-wave PAW DFT in our DFT code, with a cutoff of 510 eV (around which the plane waves fade out), the single k-point (0.25, 0.25), Gaussian smearing of 0.02 eV and a dipole correction. Each gas is one molecule in a box, at the same cutoff. Structures were converged on r²SCAN+rVV10's own forces, to 0.03 eV/Å unless a doubt says otherwise, by our optimiser, in which a learned potential only chooses the next point. Each energy is then a single point with a search for lower electronic states, magnetic ones included. The values in HSE06-D3(BJ), rev-vdW-DF2 and RPBE are such single points on r²SCAN+rVV10's structures, and not those methods' own minima or saddles. RPBE has no dispersion term, so can put a state that dispersion binds, as it does a large adsorbed molecule, far too high.", "search": "Paths were searched with the potential PET-MAD (PET-MAD-S 1.6, learned from r²SCAN without spin), with D3(BJ) added. From 4 choices of reacting atoms it relaxed 96 poses with the bonds half made, tried to climb from 5 of them to saddles, and drove the bonds from 10 other starts, and found 10 paths, repeats included. The choices were of these sorts: the group's H leaves with the other site's H; the group's H leaves with the other site's H, and its P atom bonds to that site. 4 of the lowest paths were then tried in DFT. The record gives one that runs downhill from the gas if there is one, and otherwise the lowest, preferring those without side reactions. Each saddle has a negative curvature in DFT, and was followed down on both sides. A lower path, or another reaction altogether, may exist.", "zero_point_terms": "They are harmonic, from the vibrations of 10 atoms at and around the reacting bonds, with all the others held. Each is for r²SCAN+rVV10's own states, and needn't suit a method whose value is between others."}, "known_errors": ["This sort of step hasn't been checked against measurements. Where 17 of our saddles' energies from the gas were set against experiments, mostly for small molecules on silicon and metals, r²SCAN+rVV10 was off by 0.38 eV on average (70% of their mean size), and too low in 16. On the same structures the error was 0.30 eV (55%) in rev-vdW-DF2, 0.28 eV (51%) in RPBE.", "In 94 random steps of this kind, a second search with two to four times the tries found a path more than 0.1 eV lower, or one with no barrier, in 6, where barriers averaged 1.0 eV. Six slower ones hadn't ended, and neither search can find a mechanism that wasn't among its routes.", "On our structures, mostly of non-metals, VASP's single points repeated 133 of r²SCAN+rVV10's barriers to 0.008 eV on average (1% of their mean size), and 159 reaction energies to 0.012 eV (1%). A finer k-mesh moved such values by under 0.01 eV on average (under 1%), and by 0.17 eV at most.", "Energies are electronic ones, extrapolated to no smearing, with no zero-point, thermal or entropy terms and no spin–orbit coupling. They hold for this slab and coverage, and the slab's size wasn't varied for this case."], "doubts": ["Some of these results are doubtful; see the notes after them."], "reacting_bonds": {"site_and_mechanism": "the group's H leaves with the other site's H", "bonds_to_form": ["H161–H159"], "bonds_to_break": ["P160–H161", "Ge15–H159"]}, "outcome": "One saddle was found on the path.", "values": [{"quantity": "barrier", "definition": "The energy of the saddle less that of the surface before the step.", "eV": {"r²SCAN+rVV10": 2.05, "HSE06-D3(BJ)": 2.12, "rev-vdW-DF2": 1.89, "RPBE": 1.9}, "agreement": "The slab's 3 methods with dispersion span 0.23 eV, or 11% of r²SCAN+rVV10's value.", "zero_point_term_to_add_eV": {"r²SCAN+rVV10": -0.13}}, {"quantity": "reverse barrier", "definition": "The energy of the saddle less that of the path's end.", "eV": {"r²SCAN+rVV10": 0.05, "HSE06-D3(BJ)": 0.05, "rev-vdW-DF2": 0.02, "RPBE": 0.12}, "agreement": "The slab's 3 methods with dispersion span 0.03 eV.", "zero_point_term_to_add_eV": {"r²SCAN+rVV10": 0.05}}, {"quantity": "reaction energy", "definition": "The energy of the products apart less that of the surface before the step. It's negative where the step releases energy. The surface after was relaxed from this path's end, and may not be in its lowest form.", "eV": {"r²SCAN+rVV10": 2.03, "HSE06-D3(BJ)": 2.13, "rev-vdW-DF2": 1.91, "RPBE": 1.77}, "agreement": "The slab's 3 methods with dispersion agree on the sign, and span 0.22 eV, or 11% of r²SCAN+rVV10's value. RPBE, without dispersion, has the same sign as r²SCAN+rVV10.", "zero_point_term_to_add_eV": {"r²SCAN+rVV10": -0.18}}, {"quantity": "reaction energy to the lowest product found", "definition": "The same equation's energy, to the lowest product of a separate search over sites and conformers, which a learned potential proposed and DFT relaxed. No path to that product was calculated. This case's series take this value. Its route or site, before it relaxed: the group's H leaves with the other site's H, and its P atom bonds to that site. In it Ge15 is bonded to Ge27, P160, Ge16 and Ge31; P160 is bonded to H161, Ge11 and Ge15. Its total moment in r²SCAN+rVV10 is 0.0 μB, unlike that of the surface after the step.", "eV": {"r²SCAN+rVV10": 1.35, "HSE06-D3(BJ)": 1.44, "rev-vdW-DF2": 1.05, "RPBE": 0.99}, "agreement": "The slab's 3 methods with dispersion agree on the sign, and span 0.39 eV, or 29% of r²SCAN+rVV10's value. RPBE, without dispersion, has the same sign as r²SCAN+rVV10."}, {"quantity": "reaction energy before anything leaves", "definition": "The energy of the path's end less that of the surface before the step.", "eV": {"r²SCAN+rVV10": 2.01, "HSE06-D3(BJ)": 2.07, "rev-vdW-DF2": 1.87, "RPBE": 1.78}, "agreement": "The slab's 3 methods with dispersion agree on the sign, and span 0.20 eV, or 10% of r²SCAN+rVV10's value. RPBE, without dispersion, has the same sign as r²SCAN+rVV10.", "zero_point_term_to_add_eV": {"r²SCAN+rVV10": -0.17}}, {"quantity": "desorption energy of what leaves", "definition": "The energy of the products apart less that of the path's end. It includes the surface's relaxation afterwards, and no barrier to it was searched for.", "eV": {"r²SCAN+rVV10": 0.02, "HSE06-D3(BJ)": 0.06, "rev-vdW-DF2": 0.04, "RPBE": 0.0}, "agreement": "The slab's 3 methods with dispersion agree on the sign, and span 0.04 eV.", "zero_point_term_to_add_eV": {"r²SCAN+rVV10": -0.01}}], "rate_constants": {"about": "log₁₀ of rates in s⁻¹ over one saddle at one site, by harmonic transition-state theory. Each takes its method's energies, and r²SCAN+rVV10's quantum vibrations of the atoms that the zero-point terms cover, with those under 50 cm⁻¹ raised to that. The spread is that of the methods with dispersion. It isn't the whole error, since tunnelling, other paths, anharmonic motion and the other atoms' entropy are left out. None is given where a barrier is too low for the theory, or from a molecule that the method binds by under 3kT. They haven't been checked against measurements, and aren't rates of growth or etching.", "tables": [{"of": "From the surface before the step over the saddle.", "rates": [{"celsius": 300, "log10_per_second": {"r²SCAN+rVV10": -2.9, "HSE06-D3(BJ)": -3.5, "rev-vdW-DF2": -1.5, "RPBE": -1.5}, "spread_in_decades": 2.0}, {"celsius": 400, "log10_per_second": {"r²SCAN+rVV10": -0.2, "HSE06-D3(BJ)": -0.7, "rev-vdW-DF2": 1.0, "RPBE": 0.9}, "spread_in_decades": 1.7}, {"celsius": 500, "log10_per_second": {"r²SCAN+rVV10": 1.8, "HSE06-D3(BJ)": 1.3, "rev-vdW-DF2": 2.8, "RPBE": 2.8}, "spread_in_decades": 1.5}]}]}, "notes": ["rev-vdW-DF2's values are less sure, since the program warned of the path's end and the surface after the step (misaligned moment)."], "states": {"about": "All of these are r²SCAN+rVV10's, unless a key names another method. An atom's number is its place in the cell, and a bonded neighbour is any atom within about 1.3 times the sum of the covalent radii, which at a saddle can be a mere contact. Energies count from the surface before the step, with any arriving gas far away. An imaginary wavenumber is from DFT's curvature along a direction that the optimiser's model gave, so its size is a lower limit. Stiff vibrations are the harmonic ones above 1300 cm⁻¹, of the atoms around the reacting bonds alone. Bader's charges are left out where their basins were doubtful, and on a slab with covalent bonds between like atoms, where their signs can mislead. Löwdin's are on another scale, and are too positive by the electrons that their orbitals miss, as their mean shows. Atoms' moments are Hirshfeld's. A slab's gap and edges are those of the whole thin slab at its k-points, surface states and underside included, so they aren't the material's own. Those points omit Γ, so they can overstate even the slab's gap, and serve only to compare states. Where a molecule has no bound empty level, its LUMO is a state of its box. The dipole is the whole cell's, and is positive where its positive end is on top.", "in_order": [{"state": "the surface before the step", "is": "a minimum", "energy_eV": 0.0, "lengths_Å": {"H161–H159": 5.21, "P160–H161": 1.42, "Ge15–H159": 1.54}, "stiff_vibrations_per_cm": [2045, 2052, 2370, 2379], "bonded_neighbours_Å": {"Ge15": "H159 1.54, Ge31 2.45, Ge27 2.45, Ge16 2.50", "H159": "Ge15 1.54", "P160": "H162 1.42, H161 1.42, Ge11 2.34", "H161": "P160 1.42"}, "loewdin_charges_e": {"Ge15": 0.09, "H159": -0.02, "P160": 0.01, "H161": 0.04, "mean of all atoms": 0.03}, "gap_eV": {"r²SCAN+rVV10": 1.77, "HSE06-D3(BJ)": 2.17}, "band_edges_from_the_vacuum_eV": {"r²SCAN+rVV10": {"highest_filled": -5.1, "lowest_empty": -3.33}, "HSE06-D3(BJ)": {"highest_filled": -5.28, "lowest_empty": -3.11}}, "dipole_e_Å": 0.21}, {"state": "the path's start", "is": "a minimum", "energy_eV": 0.0, "lengths_Å": {"H161–H159": 3.0, "P160–H161": 1.42, "Ge15–H159": 1.54}}, {"state": "the saddle", "is": "a saddle", "energy_eV": 2.05, "lengths_Å": {"H161–H159": 0.76, "P160–H161": 2.51, "Ge15–H159": 2.62}, "angles_deg": {"P160–H161–H159": 150, "Ge15–H159–H161": 136}, "imaginary_wavenumber_per_cm": 146, "stiff_vibrations_per_cm": [2050, 2336, 3979], "bonded_neighbours_Å": {"Ge15": "Ge27 2.45, Ge31 2.45, Ge16 2.51", "H159": "H161 0.76", "P160": "H162 1.43, Ge11 2.30", "H161": "H159 0.76"}, "loewdin_charges_e": {"Ge15": 0.03, "H159": 0.02, "P160": -0.02, "H161": 0.03, "mean of all atoms": 0.03}, "moments_muB": {"cell": 0.0, "P160": -0.69, "Ge15": 0.46}, "gap_eV": {"r²SCAN+rVV10": 0.92, "HSE06-D3(BJ)": 1.24}, "dipole_e_Å": 0.04}, {"state": "the path's end", "is": "a minimum", "energy_eV": 2.01, "lengths_Å": {"H161–H159": 0.74, "P160–H161": 3.59, "Ge15–H159": 3.65}, "stiff_vibrations_per_cm": [2050, 2334, 4405], "bonded_neighbours_Å": {"Ge15": "Ge27 2.46, Ge31 2.46, Ge16 2.52", "H159": "H161 0.74", "P160": "H162 1.43, Ge11 2.30", "H161": "H159 0.74"}, "loewdin_charges_e": {"Ge15": 0.02, "H159": 0.03, "P160": -0.01, "H161": 0.04, "mean of all atoms": 0.03}, "moments_muB": {"cell": 2.0, "P160": 0.79, "Ge15": 0.53}, "gap_eV": {"r²SCAN+rVV10": 0.86, "HSE06-D3(BJ)": 1.18}, "dipole_e_Å": 0.05}, {"state": "the surface after the step", "is": "a minimum", "stiff_vibrations_per_cm": [2052, 2336], "bonded_neighbours_Å": {"Ge15": "Ge27 2.46, Ge31 2.46, Ge16 2.52", "P160": "H162 1.43, Ge11 2.30"}, "loewdin_charges_e": {"Ge15": 0.02, "P160": -0.01, "mean of all atoms": 0.03}, "moments_muB": {"cell": 2.0, "P160": 0.79, "Ge15": 0.54}, "gap_eV": {"r²SCAN+rVV10": 0.85, "HSE06-D3(BJ)": 1.18}, "band_edges_from_the_vacuum_eV": {"r²SCAN+rVV10": {"highest_filled": -5.06, "lowest_empty": -4.21}, "HSE06-D3(BJ)": {"highest_filled": -5.21, "lowest_empty": -4.03}}, "dipole_e_Å": 0.05}, {"state": "the leaving gas", "is": "a molecule of H₂", "lengths_Å": {"H161–H159": 0.74}, "stiff_vibrations_per_cm": [4430], "bonded_neighbours_Å": {"H159": "H161 0.74", "H161": "H159 0.74"}, "loewdin_charges_e": {"H159": 0.04, "H161": 0.04, "mean of all atoms": 0.04}, "homo_lumo_gap_eV": {"r²SCAN+rVV10": 10.91, "HSE06-D3(BJ)": 11.49}}]}, "structures": {"about": "Positions in Å of the reacting groups and the atoms that hold them, with the vacuum along +z. The slab is periodic in its plane, so two bonded atoms may be printed a cell apart. The minima and saddles are r²SCAN+rVV10's.", "the path's start": "Ge11 8.74 8.00 15.34; Ge15 8.75 12.00 15.33; Ge16 11.25 12.00 15.33; Ge27 8.12 10.00 14.06; Ge31 8.12 14.00 14.07; H159 8.21 12.00 16.77; P160 8.02 7.90 17.56; H161 8.49 9.21 17.86; H162 6.71 8.35 17.26", "the saddle": "Ge11 8.75 7.99 15.36; Ge15 8.75 12.02 15.34; Ge16 11.26 12.00 15.34; Ge27 8.11 10.02 14.08; Ge31 8.10 14.01 14.07; H159 8.01 10.93 17.61; P160 7.96 7.74 17.50; H161 7.96 10.22 17.88; H162 6.61 7.87 17.07", "the path's end": "Ge11 8.75 8.01 15.34; Ge15 8.74 11.99 15.37; Ge16 11.26 12.00 15.34; Ge27 8.11 10.01 14.06; Ge31 8.11 13.99 14.08; H159 6.48 11.75 18.22; P160 7.93 8.06 17.49; H161 6.45 11.13 18.62; H162 6.59 8.19 17.02"}, "notes_on_the_results": {"doubts": ["On this path the group's P atom doesn't bond to the site that has lost its H. So the path's reaction energy, and any reverse barrier, are those of a form that lies well above the lowest product.", "The total spin changes between the saddle and the path's end. The crossing between the spin states wasn't calculated, and may lie higher or slow the step.", "The program warned of the electronic state or energy of the path's end (misaligned moment)."]}, "run_times": ["relaxations with the learned potential PET-MAD and D3(BJ) (162 atoms): 36 s on 8 vCPUs (Intel Xeon).", "search for the step's paths with the learned potential PET-MAD and D3(BJ) (162 atoms): 2,853 s on 16 vCPUs (Intel Xeon).", "r²SCAN+rVV10 relaxation in our DFT code, with the learned potential PET-MAD choosing the steps, 3 runs (160 to 162 atoms): 190 to 625 s each on 16 vCPUs (Intel Xeon).", "r²SCAN+rVV10 single point in our DFT code, with a search for lower electronic states, 9 runs (160 to 162 atoms): 292 to 2,142 s each on 16 vCPUs (AMD EPYC, Intel Xeon).", "r²SCAN+rVV10 search for saddles and their ends in our DFT code, with the learned potential PET-MAD choosing the steps (162 atoms): 4,623 s on 16 vCPUs (AMD EPYC).", "a run of our DFT code that needed more memory, 2 runs (160 atoms): 708 to 961 s each on 16 vCPUs (AMD EPYC).", "r²SCAN+rVV10 relaxation in our DFT code, with the learned potential PET-MAD choosing the steps (160 atoms): 1,067 s on 32 vCPUs (Intel Xeon).", "r²SCAN+rVV10 relaxation of a molecule in our DFT code, with the learned potential PET-MAD choosing the steps (2 atoms): 18 s on 8 vCPUs (AMD EPYC).", "r²SCAN+rVV10 single point of a molecule in our DFT code, with a search for lower electronic states (2 atoms): 25 s on 8 vCPUs (AMD EPYC 9755).", "rev-vdW-DF2 single point of a molecule in our DFT code, with a search for lower electronic states (2 atoms): 27 s on 8 vCPUs (Intel Xeon).", "RPBE single point of a molecule in our DFT code, with a search for lower electronic states (2 atoms): 5 s on 8 vCPUs (AMD EPYC 9755).", "HSE06-D3(BJ) single point of a molecule in our DFT code, with a search for lower electronic states (2 atoms): 25 s on 8 vCPUs (Intel Xeon).", "rev-vdW-DF2 single point in our DFT code, with a search for lower electronic states, 2 runs (160 to 162 atoms): 189 to 250 s each on 16 vCPUs (AMD EPYC, Intel Xeon).", "RPBE single point in our DFT code, with a search for lower electronic states, 2 runs (160 to 162 atoms): 186 to 295 s each on 16 vCPUs (AMD EPYC, Intel Xeon).", "HSE06-D3(BJ) single point in our DFT code, with a search for lower electronic states, 2 runs (160 to 162 atoms): 40 to 43 s each on one H100.", "rev-vdW-DF2 single points on 3 structures in our DFT code, with a search for lower electronic states (162 atoms): 3,671 s on 16 vCPUs (Intel Xeon).", "RPBE single points on 3 structures in our DFT code, with a search for lower electronic states (162 atoms): 2,481 s on 16 vCPUs (Intel Xeon 6975P-C).", "HSE06-D3(BJ) single points on 3 structures in our DFT code, with a search for lower electronic states (162 atoms): 164 s on one H100.", "r²SCAN+rVV10 force constants by finite differences in our DFT code (160 atoms): 2,819 s on 32 vCPUs (AMD EPYC 9755).", "r²SCAN+rVV10 force constants by finite differences in our DFT code, 3 runs (162 atoms): 2,407 to 7,188 s each on 16 vCPUs (AMD EPYC, Intel Xeon).", "r²SCAN+rVV10 force constants by finite differences in our DFT code (2 atoms): 27 s on 8 vCPUs (AMD EPYC 9755).", "search for the lowest product with the learned potential PET-MAD and D3(BJ) (162 atoms): 246 s on 16 vCPUs (AMD EPYC).", "ωB97M-V single point in our DFT code, with a search for lower electronic states (160 atoms): 115 s on one H100."]}